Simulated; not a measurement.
{"formula": "HfRu6P4", "space_group": "P-6m2", "property": "plasma frequency and Fermi velocity", "method": {"name": "r²SCAN", "program": "The DFT code and BoltzTraP2 26.3.1", "known_error": "In our tests on 28 metals, its plasma frequencies missed the measured ones by 13% in the median and were mostly too high, most of all in the magnets Fe and FeSn, at 1.7 and 2.6 times the measured."}, "notes": ["BoltzTraP2 interpolated the bands from 140 irreducible k-points. The sums over the Fermi surface are at 300 K, without spin–orbit coupling. The plasma frequency is Drude's, unscreened. All electrons are taken to have one mean free path λ, which isn't calculated. Correlations that make electrons heavier are left out."], "values": {"plasma_frequency_eV": 2.85, "rms_fermi_velocity_1e5_m_per_s": 3.26, "resistivity_times_mean_free_path_1e-16_ohm_m2": 21.9, "lowest_plasma_frequency_eV": 2.16, "highest_plasma_frequency_eV": 3.87, "resistivity_times_mean_free_path_along_best_axis_1e-16_ohm_m2": 12.5, "resistivity_times_mean_free_path_along_worst_axis_1e-16_ohm_m2": 35.2}, "structure": {"cell": {"a": 6.847, "c": 3.688}, "sites": [["Hf", "1a", 0, 0, 0], ["Ru", "3j", 0.5339, 0.4661, 0], ["Ru", "3k", 0.195, 0.805, 0.5], ["P", "1c", "1/3", "2/3", 0], ["P", "3k", 0.8116, 0.1884, 0.5]], "relaxed_in": "r²SCAN", "starting_structure": "a calculated one, made by putting other elements into a structure from the Materials Project or the Crystallography Open Database and relaxing it with the learned potential PET-OMat"}, "ground_state": {"method": "r²SCAN", "program": "dft", "energy_above_hull_meV_per_atom": 8, "magnetic_order": "none"}, "notes_on_the_results": {"notes": ["The plasma frequency is 2.16 eV in the ab plane and 3.87 along c, with a root mean square of 2.85. On their own k-mesh, these sums have 0.40 states per eV and atom at the Fermi level.", "The resistivity times λ is 35.2 × 10⁻¹⁶ Ω m² in the ab plane and 12.5 along c, with a harmonic mean of 21.9."]}, "run_times": {"this_property": ["r²SCAN single point with band energies (11 atoms, 396 k-points, bands at 56 k-points): 21 s on 4 vCPUs (AMD EPYC).", "r²SCAN single point with band energies, 2 runs (11 atoms, 396 k-points): 13 s (bands at 140 k-points) and 26 s (bands at 320 k-points) on 16 vCPUs (AMD EPYC).", "BoltzTraP2, band interpolation and Boltzmann transport, 2 runs (11 atoms, 6 bands): 4 s (56 irreducible k-points) and 4 s (140 irreducible k-points) on 4 vCPUs (AMD EPYC).", "Together these used 12 vCPU-minutes."]}}